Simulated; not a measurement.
{"formula": "Mg2Al7", "space_group": "P-31m", "property": "relaxed structure and formation energy", "method": {"name": "r²SCAN", "program": "dft", "known_error": "On alloys and other crystals with few anions or none in our tests, it missed measured formation enthalpies by 0.05 eV per atom and volumes by 1.5% on average. Its competing phases and elements may have used any of our builds. Put on one zero, their energies agreed within 0.13 meV per atom in nine of ten, but about one magnetic run in fifty ended in another state."}, "notes": ["A learned potential took the relaxation's first steps, and DFT finished it. No distortion of lower symmetry was looked for, except any that an order of spins or orbitals brings, so the crystal may be unstable against one.", "The hull is built from a list of measured and predicted phases of these elements, in the same method. Most of those were relaxed by a learned potential and then loosely by DFT, which in a few left the potential's cell as it was.", "The states at the Fermi level are averaged over about 0.1 eV.", "A label such as Al1 counts that element's sites, in the structure's order.", "The formation energy is relative to hcp Mg and fcc Al.", "Our list of phases has no other structure of this formula, so none was compared."], "structure": {"cell": {"a": 5.027, "c": 7.106}, "sites": [["Mg", "2c", "1/3", "2/3", 0], ["Al", "1a", 0, 0, 0], ["Al", "6k", 0.329, 0, 0.3404]], "relaxed_in": "r²SCAN", "before_relaxation": {"source": "a calculated one from the Alexandria database", "space_group": "P-31m", "cell": {"a": 5.126, "c": 7.041}, "sites": [["Mg", "2c", "1/3", "2/3", 0], ["Al", "1a", 0, 0, 0], ["Al", "6k", 0.3299, 0, 0.3405]]}}, "values": {"formation_energy_eV_per_atom": 0.03, "energy_above_hull_meV_per_atom": 38, "cohesive_energy_eV_per_atom": 3.14, "band_gap_eV": 0.0, "states_at_fermi_level_per_eV_per_atom": 0.38, "unenhanced_sommerfeld_coefficient_mJ_per_K2_per_mol_of_atoms": 0.9, "density_g_per_cm3": 2.54, "volume_Å3_per_atom": 17.28, "magnetic_order": "none", "dimensions_of_bonding": 3, "is_polar": false, "nearest_neighbours_Å": {"Al–Al": 2.81, "Mg–Al": 2.9, "Mg–Mg": 2.9}, "neighbours": {"Mg": "3 Mg at 2.90 Å and 9 Al (3 at 2.90 and 6 at 2.95 Å) [cuboctahedron]", "Al1": "6 Mg at 2.90 Å and 6 Al at 2.93 Å [cuboctahedron]", "Al2": "10 Al at 2.81 to 2.93 Å and 2 Mg at 2.95 Å [cuboctahedron]"}, "lowest_mixture_of_other_formulas": [{"formula": "MgAl2", "space_group": "P6_3/mmc", "share_of_atoms": 0.667, "formation_energy_eV_per_atom": -0.012, "structure_is_from": "the Materials Project"}, {"formula": "Al", "share_of_atoms": 0.333}], "energy_above_that_mixture_meV_per_atom": 38}, "notes_on_the_results": {"notes": ["The relaxed crystal is itself among the listed phases, one from Alexandria.", "No moments survive from a start with parallel spins."]}, "run_times": {"relaxation_and_ground_state": ["The learned potential PET-MAD, first guess at the structure, which DFT may not use (9 atoms): 10 s on 4 vCPUs (Intel Xeon).", "r²SCAN single point, 4 runs (9 atoms): from 2 s (245 k-points, light settings) to 9 s (81 k-points, spin-polarised) on 4 vCPUs, summing to 22 s.", "r²SCAN relaxation (9 atoms, 294 k-points, 6 steps): 7 s on 4 vCPUs (Intel Xeon 6975P-C).", "r²SCAN single point with band energies (9 atoms, 384 k-points, bands at 196 k-points): 6 s on 16 vCPUs (Intel Xeon).", "Together these used 4.2 vCPU-minutes."]}}